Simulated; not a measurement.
{"formula": "KTl3Co2Cl8", "space_group": "P-3m1", "property": "band gap", "method": {"name": "HSE06, without phonons or spin–orbit coupling, but for the values that name the coupling", "program": "dft", "known_error": "In our tests on 44 magnetic insulators of 3d metals, HSE06 missed the measured gap, mostly an edge of absorption, by 0.7 eV on average, and was usually too wide."}, "notes": ["Whether the gap is direct is judged in the zone of the magnetic cell, which is twice as large as the crystal's primitive cell and folds its bands.", "Excitations within a partly filled d shell can absorb light far below this gap.", "That is with the moments along c, and is only an estimate, since a magnet's band edges may be other states in the two methods.", "The remaining notes are on the crystal's structure and ground state.", "r²SCAN+U+rVV10 can choose the wrong magnetic order, or give one to a crystal that really has none."], "caution": "The crystal's structure or ground state is in some doubt; see the notes after the results.", "values": {"band_gap_eV": 4.48, "gap_type": "indirect", "least_direct_gap_eV": 4.55, "band_gap_with_spin_orbit_eV": 4.38, "sizes_of_the_largest_moments_within_atomic_spheres_μB": {"Co": 2.58}}, "structure": {"cell": {"a": 7.148, "c": 9.374}, "sites": [["K", "1a", 0, 0, 0], ["Tl", "1b", 0, 0, 0.5], ["Tl", "2d", "1/3", "2/3", 0.1426], ["Co", "2d", "1/3", "2/3", 0.6838], ["Cl", "2d", "1/3", "2/3", 0.444], ["Cl", "6i", 0.1664, 0.8336, 0.7794]], "relaxed_in": "r²SCAN+U+rVV10 (U = 2.3 eV on Co)", "starting_structure": "a calculated one from the Alexandria database"}, "ground_state": {"method": "r²SCAN+U+rVV10", "program": "dft", "energy_above_hull_meV_per_atom": 78, "band_gap_eV": 3.55, "band_gap_with_spin_orbit_eV": 3.45, "magnetic_order": "antiferromagnetic"}, "notes_on_the_results": {"notes": ["The gap with spin–orbit coupling is HSE06's, less the 0.10 eV that the coupling takes from the gap in r²SCAN+U+rVV10 on this structure.", "The remaining notes are on the crystal's structure and ground state.", "The crystal's relaxation moved far from the starting structure."]}, "run_times": {"this_property": ["HSE06 single point with band energies (28 atoms, 8 k-points, bands at 5 k-points, spin-polarised): 2.4 min on 32 vCPUs (Intel Xeon)."]}}